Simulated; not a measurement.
{"formula": "BaIr(PO4)2", "space_group": "C2/m", "property": "Bader charges", "method": {"name": "r²SCAN, with Bader's analysis of the density", "program": "our DFT code", "known_error": "In our tests on over 100 crystals, our DFT code's and VASP's mean charges of an element differed by 0.01 e in the median, and by about 0.3 e at most, in perchlorates, where our DFT code's match a calculation with all the electrons."}, "notes": ["Sites are numbered by element in the order of the structure's list, and are given only where an element's atoms differ by 0.05 e or more.", "A Bader charge is not an oxidation state: in a salt it's usually smaller, and in an alloy it also counts how the atoms share the space.", "Our own script averages the atoms' charges, and gives any maximum of the density on a bond between two like atoms of a non-metal or metalloid to those atoms.", "The values leave out spin–orbit coupling.", "The remaining notes are on the crystal's structure and ground state.", "The magnetic orders were compared without spin–orbit coupling, which is strong on Ir, and can change which is lowest.", "r²SCAN can choose the wrong magnetic order, or give one to a crystal that really has none."], "caution": "The crystal's structure or ground state is in some doubt; see the notes after the results.", "values": {"mean_charges_e": {"Ba": 1.72, "Ir": 1.97, "P": 3.86, "O": -1.43}, "charges_of_unlike_sites_e": {"O1": -1.35, "O2": -1.56, "O3": -1.4}, "mean_basin_volumes_Å3": {"Ba": 25.0, "Ir": 12.0, "P": 2.9, "O": 14.9}}, "structure": {"cell": {"a": 8.044, "b": 5.218, "c": 7.84, "beta": 95.53}, "sites": [["Ba", "2a", 0, 0, 0], ["Ir", "2c", 0, 0, 0.5], ["P", "4i", 0.3734, 0, 0.7016], ["O", "4i", 0.2428, 0, 0.5449], ["O", "4i", 0.3134, 0, 0.8785], ["O", "8j", 0.0158, 0.2572, 0.3115]], "relaxed_in": "r²SCAN", "starting_structure": "a calculated one, made by putting other elements into a structure from the Materials Project or the Crystallography Open Database and relaxing it with the learned potential PET-OMat"}, "ground_state": {"method": "r²SCAN", "program": "our DFT code", "energy_above_hull_meV_per_atom": 32, "magnetic_order": "antiferromagnetic", "kind_of_order_is_decided_in_this_method": false}, "notes_on_the_results": {"notes": ["The remaining notes are on the crystal's structure and ground state.", "In its magnetic order, a distortion strains the crystal by up to 0.4% and shifts atoms by up to 0.03 Å, which is averaged out in the structure that is given.", "Without a U, the gap in r²SCAN of a compound with moments on an open d shell can be several times too narrow."]}, "run_times": {"this_property": ["Our DFT code, r²SCAN single point with Bader charges (24 atoms, 128 k-points, spin-polarised): 55 s on 16 vCPUs (AMD EPYC)."]}}